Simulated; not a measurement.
{"formula": "Sr2IrZn3Ge4", "space_group": "P-4m2", "property": "electric field gradients and quadrupole couplings", "method": {"name": "r²SCAN", "program": "dft", "known_error": "These runs use's own PAW data, which differ from the ground state's."}, "notes": ["The gradients are for atoms at rest. Vzz is the tensor's principal value of largest size. A coupling is the size of eQVzz/h, for the isotope's tabulated quadrupole moment Q (Stone, IAEA, INDC(NDS)-0833, 2021). A site's number counts its element's sites in the structure's order.", "Spin–orbit coupling is left out, which can move the gradients at and beside Ir. In our tests it moved some heavy elements' by next to nothing, and Bi's in Bi₂Se₃ by over half."], "caution": "Some of these results are doubtful; see the notes after them.", "structure": {"cell": {"a": 4.352, "c": 10.449}, "sites": [["Sr", "2g", 0, 0.5, 0.2485], ["Ir", "1a", 0, 0, 0], ["Zn", "1b", 0.5, 0.5, 0], ["Zn", "2g", 0, 0.5, 0.633], ["Ge", "1c", 0.5, 0.5, 0.5], ["Ge", "1d", 0, 0, 0.5], ["Ge", "2g", 0, 0.5, 0.876]], "relaxed_in": "r²SCAN", "starting_structure": "a calculated one from the Alexandria database"}, "values": {"sites": {"Sr": {"Vzz_1e21_V_per_m2": 1.25, "asymmetry": 0.6, "isotope": "87Sr", "quadrupole_coupling_size_MHz": 9.19, "highest_NQR_line_MHz": 1.49}, "Ir": {"Vzz_1e21_V_per_m2": -5.19, "asymmetry": 0.0, "Vzz_axis": "along c", "isotope": "191Ir", "quadrupole_coupling_size_MHz": 102, "highest_NQR_line_MHz": 51.2}, "Zn1": {"Vzz_1e21_V_per_m2": -0.19, "asymmetry": 0.0, "isotope": "67Zn", "quadrupole_coupling_size_MHz": 0.565, "highest_NQR_line_MHz": 0.169}, "Zn2": {"Vzz_1e21_V_per_m2": -1.24, "asymmetry": 0.3, "isotope": "67Zn", "quadrupole_coupling_size_MHz": 3.65, "highest_NQR_line_MHz": 1.08}, "Ge1": {"Vzz_1e21_V_per_m2": -12.4, "asymmetry": 0.0, "isotope": "73Ge", "quadrupole_coupling_size_MHz": 59.0, "highest_NQR_line_MHz": 9.83}, "Ge2": {"Vzz_1e21_V_per_m2": -11.4, "asymmetry": 0.0, "isotope": "73Ge", "quadrupole_coupling_size_MHz": 54.0, "highest_NQR_line_MHz": 9.01}, "Ge3": {"Vzz_1e21_V_per_m2": -4.26, "asymmetry": 0.07, "isotope": "73Ge", "quadrupole_coupling_size_MHz": 20.2, "highest_NQR_line_MHz": 3.36}}}, "ground_state": {"method": "r²SCAN", "program": "dft", "energy_above_hull_meV_per_atom": 94, "magnetic_order": "none"}, "notes_on_the_results": {"notes": ["By Löwdin's projections in the DFT code, Ir's d orbitals hold 8.20 electrons, and dxy + dx²−y² − (dxz + dyz)/2 − dz² is −0.01, with z along the axis of Vzz. These counts move charge from anions to cations, so they compare only between sites with like neighbours, and to about 0.03 electron. A positive imbalance makes Vzz more positive, but uneven p orbitals, which aren't counted, often outweigh it.", "The gradient at Ir is less sure than the known error says.", "At Sr, Zn1, Zn2, Ge1, Ge2 and Ge3, a coarser mesh of k-points may change the gradient by up to a quarter, or by 0.04 × 10²¹ V/m² where it is small."]}, "run_times": {"this_property": ["r²SCAN single point with electric field gradients (10 atoms, 1,960 k-points): 40 s on 4 vCPUs (AMD EPYC).", "r²SCAN single point with electric field gradients on a coarser k-mesh as a check (10 atoms, 968 k-points): 60 s on 4 vCPUs (Intel Xeon).", "r²SCAN single point (10 atoms, 432 k-points): 33 s on 4 vCPUs (AMD EPYC).", "Together these used 8.9 vCPU-minutes."]}}